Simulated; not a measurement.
{"formula": "Mo4Ni2C", "space_group": "Fd-3m", "property": "phonon-limited electrical resistivity", "method": {"name": "Harmonic phonons and their coupling to the electrons by linear response in r²SCAN, without spin–orbit coupling, and then the Boltzmann equation, whose result our own script scales to the converged plasma energy", "program": "dft", "known_error": "In our tests it gave 0.35 to 1.6 times the measured resistivities of 37 compounds, and typically 0.85 times."}, "notes": ["The mesh of phonons stands for a supercell 11 Å wide. The electrons' smearing of 0.4 eV, with which the phonons were calculated, can hide a weak charge-density wave. For the sums over the Fermi surface, the phonons and their coupling were interpolated onto a much denser mesh.", "In our tests on 20 superconductors, λ in r²SCAN was typically 1.5 times the value inferred from experiment."], "caution": "Some of these results are doubtful; see the notes after them.", "values": {"resistivity_300K_microohm_cm": 54, "resistivity_rise_300K_percent_per_K": 0.38, "resistivity_77K_microohm_cm": 7.4, "resistivity_of_8nm_wire_along_best_of_three_axes_300K_microohm_cm": 65, "current_weighted_mean_free_path_300K_nm": 2.4, "drude_lifetime_300K_fs": 6.8, "electronic_thermal_conductivity_by_wiedemann_franz_300K_W_per_m_K": 14, "plasma_energy_eV": 3.7, "root_mean_square_fermi_speed_1e6_m_per_s": 0.32, "states_of_both_spins_at_fermi_level_per_eV_per_atom": 0.62, "electron_phonon_coupling_lambda": 0.6, "transport_electron_phonon_coupling": 0.62, "phonon_energy_below_which_half_of_the_transport_coupling_lies_meV": 18, "phonon_energy_below_which_half_of_the_resistivity_at_77K_lies_meV": 17}, "structure": {"origin_choice": 2, "cell": {"a": 11.235}, "sites": [["Mo", "16c", 0, 0, 0], ["Mo", "48f", 0.4353, 0.125, 0.125], ["Ni", "32e", 0.2073, 0.2073, 0.2073], ["C", "16d", 0.5, 0.5, 0.5]], "relaxed_in": "r²SCAN", "starting_structure": "a calculated one from the Materials Project"}, "ground_state": {"method": "r²SCAN", "program": "dft", "energy_above_hull_meV_per_atom": 0, "magnetic_order": "none"}, "notes_on_the_results": {"notes": ["In μΩ cm, the resistivity is 1207 times the transport coupling, λ_tr, over the square of the plasma energy in eV, times 0.92 for how fully 300 K excites the phonons, and times 1.05 for the rest: the current favours the states that scatter least, and the bands change within kT of the Fermi level. The rise with temperature and the value at 77 K are by Ziman's formula, which at 77 K lay 10 to 80% above the full Boltzmann equation in our tests.", "The mean free path is so short that a real crystal's resistivity would begin to saturate, below the value given. The wire is a square one along an edge of the cubic cell, whose walls scatter every electron diffusely. Wires in other directions may differ: in our two tests on cubic metals, they gave up to 7% more in NiAl, and about twice as much in ReO₃.", "The mean free path isn't scaled to the converged plasma energy, and its convergence with the mesh for the Fermi surface wasn't checked. With an eighth of the points on the mesh for the Fermi surface, the resistivity comes out 3% lower, and the wire's differs by 2%. The full mesh's density of states is within 3% of the converged one. The phonons' own mesh wasn't refined. At q = (0.5, 0.5, 0.5) in the reciprocal axes of the cell that is given, where a distortion would double the primitive cell, the phonons are merely interpolated, so an instability there could be missed."]}, "run_times": {"this_property": ["r²SCAN single point (28 atoms, 3×3×3 k-mesh): 12 s on 4 vCPUs (AMD EPYC).", "r²SCAN single point (28 atoms, 7×7×7 k-mesh): 14 s on 16 vCPUs (AMD EPYC).", "r²SCAN relaxation (28 atoms, 5×5×5 k-mesh, 2 steps): 9 s on 16 vCPUs (AMD EPYC).", "r²SCAN DFPT electron–phonon coupling with its ground state, Boltzmann resistivity and Eliashberg equations (28 atoms, 108 k-points, 4-point q-mesh, 2,048-point fine k- and q-mesh): 96 min on 60 vCPUs (Intel Xeon).", "Together these used 96 vCPU-hours."]}}